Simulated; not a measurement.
{"formula": "BaSrVS4", "space_group": "P2_1/m", "property": "electronic permittivity and Born charges", "method": {"name": "HSE06 perturbation theory, with the ions held, on the structure from r²SCAN+rVV10, in its magnetic order and averaged over that order's domains", "program": "dft", "known_error": "In our tests of HSE06 on 15 magnetic insulators, beside four in which it gave no value or didn't finish, the electronic permittivity was typically 6% from the measured one, and no crystal's mean error was much over 10%, except in two compounds of Eu, whose values were 20 and 51% too high."}, "notes": ["The indices and the reflectance, at normal incidence, hold well below the gap and above the vibrations, and the polarisability is by Clausius and Mossotti's relation. A single permittivity is a mean over directions, and the single index and the reflectance follow from the mean electronic permittivity. The principal indices are listed lowest first, and the birefringence is their spread.", "Tensors have x along a and y in the plane of a and b, and a Born tensor is that of the atom at its site's listed position, with a row for each direction of the field. An element's sites are numbered in the structure's order.", "The structure's stability wasn't tested in HSE06.", "The remaining notes are on the crystal's structure and ground state.", "r²SCAN+rVV10 can choose the wrong magnetic order, or give one to a crystal that really has none."], "caution": "Some of these results are doubtful; see the notes after them.", "values": {"electronic_permittivity": 5.19, "refractive_index": 2.28, "principal_refractive_indices": [2.193, 2.251, 2.384], "birefringence": 0.191, "reflectance_below_the_gap": 0.152, "electronic_polarisability_Å3_per_formula_unit": 25.2, "electronic_permittivity_tensor": [[4.84, 0, -0.09], [0, 5.68, 0], [-0.09, 0, 5.03]], "born_charges_e": [{"site": "Ba", "mean": 2.93, "tensor": [[2.49, 0, 0.2], [0, 2.63, 0], [-0.16, 0, 3.69]]}, {"site": "Sr", "mean": 2.25, "tensor": [[2.7, 0, -0.39], [0, 2.31, 0], [0, 0, 1.73]]}, {"site": "V", "mean": 2.87, "tensor": [[2.15, 0, -0.25], [0, 3.66, 0], [-0.17, 0, 2.79]]}, {"site": "S1", "mean": -2.01, "tensor": [[-1.43, 0, -0.35], [0, -1.63, 0], [-0.73, 0, -2.97]]}, {"site": "S2", "mean": -2.14, "tensor": [[-2.66, 0, 0.88], [0, -1.58, 0], [1.19, 0, -2.18]]}, {"site": "S3", "mean": -1.95, "tensor": [[-1.62, -0.29, -0.05], [-0.64, -2.69, -0.11], [-0.07, -0.1, -1.53]]}]}, "structure": {"cell": {"a": 6.709, "b": 6.574, "c": 8.678, "beta": 108.63}, "sites": [["Ba", "2e", 0.213, 0.25, 0.4254], ["Sr", "2e", 0.2781, 0.25, 0.9527], ["V", "2e", 0.7135, 0.25, 0.8028], ["S", "2e", 0.8899, 0.25, 0.0634], ["S", "2e", 0.9149, 0.25, 0.6432], ["S", "4f", 0.5073, 0.0054, 0.2546]], "relaxed_in": "r²SCAN+rVV10", "starting_structure": "a calculated one from the Alexandria database"}, "ground_state": {"method": "r²SCAN+rVV10", "program": "dft", "energy_above_hull_meV_per_atom": 41, "magnetic_order": "ferromagnetic", "kind_of_order_is_decided_in_this_method": false}, "notes_on_the_results": {"notes": ["Where the gap without exact exchange is narrow or closed, as it is here, HSE06's electronic permittivity can be far off.", "The remaining notes are on the crystal's structure and ground state.", "The magnetic order is undecided, since an order that lay near or below parallel spins in rougher runs has no final run on this structure.", "A distortion to a lower symmetry strains the crystal by up to 0.5% and shifts atoms by up to 0.03 Å, which is averaged out in the structure that is given.", "Calculated moments can open a gap as narrow as this crystal's in one that is really a metal, as r²SCAN's do in TaSe₂, though a real gap may also be wider."]}, "run_times": {"this_property": ["HSE06 single point (14 atoms, 24 k-points, spin-polarised): 37 s on 16 vCPUs (AMD EPYC).", "HSE06 DFPT permittivity and Born charges with their ground state (14 atoms, 24 k-points, further k-points of its own for the field's response, spin-polarised): 21 min on 32 vCPUs (Intel Xeon).", "Together these used 11 vCPU-hours."]}}